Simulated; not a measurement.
{"formula": "MoSeS", "space_group": "P-3m1", "property": "point defect", "of": {"defect": "S on Se's site"}, "method": {"name": "HSE06 supercell at one k-point, with the atoms held where r²SCAN+rVV10 left them after a search in PBEsol, and corrected for its size", "program": "VASP 6.6.1, with our DFT code for the band gap and the permittivities, and pydefect 0.10.1 for the correction"}, "notes": ["Charges from +2 to −2 were calculated, in a supercell of 54 atoms whose images lie 9.7 Å apart. There, at one mean-value k-point, away from Γ, VASP relaxed 15 defect structures with PBEsol, and then, with r²SCAN+rVV10, the best at each charge that the defect held. A relaxation stops, often at its first step in the second functional, once it is predicted to gain under 4 meV more in the first or 8 meV in the second, and that gain is counted. One that runs out of steps may have up to 50 meV left. The size correction (after Kumagai and Oba) uses a static permittivity of 6.3 to 15.8 by axis.", "VASP then ran HSE06 on one of the defect's structures and on the perfect cell, with the atoms held. Those are the states that were stable in r²SCAN or might become so, and the hybrid hasn't tested any other charge. The valence-band top is the perfect cell's highest level, moved by r²SCAN's step from its k-point to the true top, and the gap of 1.3 eV is HSE06's by our DFT code.", "An electron that might trap itself beside it wasn't sought. Only the nearest neighbours are listed, so longer bonds may be left out."], "caution": "The crystal's structure or ground state is in some doubt; see the notes after the results.", "structure": {"cell": {"a": 3.238, "c": 12.775}, "sites": [["Mo", "2d", "1/3", "2/3", 0.2401], ["Se", "2d", "1/3", "2/3", 0.6276], ["S", "2d", "1/3", "2/3", 0.8791]], "relaxed_in": "r²SCAN+rVV10", "starting_structure": "a calculated one from the Open Quantum Materials Database"}, "values": {"host_band_gap_eV": 1.26, "stable_charges": [0], "transition_levels": []}, "ground_state": {"method": "r²SCAN+rVV10", "program": "our DFT code", "energy_above_hull_meV_per_atom": 10, "magnetic_order": "none"}, "notes_on_the_results": {"notes": ["The defect is neutral at every Fermi level, with no level found in the gap. No positive state was found to be stable in the gap. No negative state was found to be stable in the gap.", "Counting from the valence-band top, the study from r²SCAN+rVV10's energies, in the same gap, has no level in the gap.", "At a charge of 0, it has 3 Mo at 2.40 Å, where Se had 3 Mo at 2.52 Å.", "The remaining notes are on the crystal's structure and ground state.", "At its size, the gap in r²SCAN+rVV10 is typically 20 to 40% too narrow, by our tests, and can be under half the real one."], "on_the_method": {"known_error": "This sort of defect wasn't checked systematically, but donors' levels deeper than 0.1 eV were 0.3 eV from measured ones on average, and anion vacancies' 0.5 eV."}}, "run_times": {"this_property": ["Our DFT code, r²SCAN single point, 2 runs (6 atoms): 5 s (98 k-points) and 9 s (432 k-points) on 4 vCPUs.", "Our DFT code, r²SCAN single point with band energies, 3 runs (6 atoms, 225 k-points): from 5 s (bands at 21 k-points) to 13 s (bands at 179 k-points) on 4 vCPUs (AMD EPYC), summing to 26 s.", "Our DFT code, HSE06 single point with band energies (6 atoms, 225 k-points, bands at 1 k-point): 59 s on 16 vCPUs (AMD EPYC).", "Our DFT code, HSE06 single point (6 atoms, 225 k-points): 38 s on 16 vCPUs (AMD EPYC).", "Our DFT code, r²SCAN single point with band energies (6 atoms, 225 k-points, bands at 4 k-points): 6 s on 4 vCPUs (AMD EPYC).", "Our DFT code, r²SCAN DFPT Γ-point phonons, permittivity and Born charges with their ground state (6 atoms, 225 k-points, further k-points of its own for the field's response): 25 s on 16 vCPUs (AMD EPYC).", "pydefect, finite-size charge corrections, 12 runs: 2 to 3 s each on 4 vCPUs (Intel Xeon), summing to 25 s.", "Its runs, timed or not, include those on the perfect crystal, and the semilocal search for the defect's structures."]}}